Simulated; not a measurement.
{"formula": "ZnIrAsO6", "space_group": "P-31c", "property": "phonon spectrum", "method": {"name": "harmonic phonons by finite displacements in r²SCAN", "program": "The DFT code for the forces and phonopy 4.13 for the interpolation, with our own scripts for the force constants and sums", "known_error": "In our tests on crystals that r²SCAN makes magnetic metals, the highest optical frequency at Γ, without any longitudinal shift, was typically 4% from the measured one and at worst 19% (12 crystals), but it gave a stable ferromagnet (hcp Co) a large imaginary mode in two programs."}, "notes": ["The force constants are from frozen waves at 4 distinct wavevectors, on a superlattice that is at least 9 Å across.", "The electrons are smeared by 0.15 eV, which weakens any anomaly that comes from the Fermi surface.", "On a superlattice under 10 Å across the displacements may be off by 5% or more, since it has few of the long waves on which they rest.", "The sums over the modes are given whether or not the crystal survives to each temperature, and leave out anharmonicity, thermal expansion, the electrons' part and the spins' part.", "The k-points can move a metal's low modes far: in our tests a denser mesh raised one by half in one metal, and made a large imaginary one real in another.", "The spectrum is that of this magnetic state, and weak moments that the real metal lacks could hide an instability.", "An instability that the Fermi surface causes between the calculated wavevectors could be missed, as could a weak one to a uniform strain.", "The Debye temperature is that of a Debye spectrum with the same mean frequency, and can lie far from the usual one, which rests on the sound waves.", "The dispersion's lines are in the reciprocal axes of the conventional cell, and run from Γ up to the wave that doubles the primitive cell. A point with * is interpolated, which is least sure for the lowest branches, and can make a real mode imaginary. On a superlattice under 10 Å across, a low mode with * can be off by half or more, as one was in our test of HfVGe.", "The values leave out spin–orbit coupling.", "The remaining notes are on the crystal's structure and ground state.", "Without a U, r²SCAN can turn an insulating oxide or halide with moments into a metal.", "The magnetic orders were compared without spin–orbit coupling, which is strong on Ir, and can change which is lowest.", "r²SCAN can give a metal moments that are too large, or that the real one lacks, and can choose the wrong order."], "caution": "Some of these results are doubtful; see the notes after them.", "values": {"has_imaginary_modes": false, "highest_frequency_cm-1": 717, "optical_frequencies_at_gamma_cm-1": [70, 70, 120, 134, 134, 136, 149, 155, 155, 178, 183, 255, 255, 283, 283, 297, 310, 310, 322, 334, 334, 335, 335, 346, 346, 383, 416, 464, 464, 485, 485, 523, 524, 524, 524, 532, 532, 581, 581, 605, 605, 616, 620, 634, 655, 655, 664, 677, 677, 709, 710], "frequencies_at_zone_boundary_cm-1": {"A": [46, 46, 46, 46, 84, 84, 146, 146, 146, 146, 146, 146, 181, 181, 268, 268, 268, 268, 307, 307, 323, 323, 323, 323, 340, 340, 340, 340, 402, 402, 474, 474, 474, 474, 526, 526, 531, 531, 531, 531, 589, 589, 589, 589, 617, 617, 651, 651, 668, 668, 668, 668, 710, 710], "M": [76, 78, 97, 102, 122, 125, 129, 130, 134, 140, 141, 172, 193, 205, 208, 218, 252, 254, 265, 284, 291, 297, 306, 325, 334, 356, 357, 366, 416, 425, 491, 496, 503, 503, 506, 507, 527, 544, 553, 555, 589, 595, 597, 599, 613, 619, 627, 635, 638, 662, 680, 684, 700, 707], "L": [77, 77, 99, 99, 122, 122, 135, 135, 137, 137, 153, 153, 199, 199, 210, 210, 252, 252, 275, 275, 298, 298, 317, 317, 343, 343, 360, 360, 421, 421, 494, 494, 503, 503, 506, 506, 542, 542, 551, 551, 582, 582, 600, 600, 619, 619, 633, 633, 657, 657, 672, 672, 707, 707]}, "dispersion_cm-1": {"(ζ, 0, 0)": {"ζ = 0": [0, 0, 0, 70, 70, 120, 134, 134, 136, 149, 155, 155, 178, 183, 255, 255, 283, 283, 297, 310, 310, 322, 334, 334, 335, 335, 346, 346, 383, 416, 464, 464, 485, 485, 523, 524, 524, 524, 532, 532, 581, 581, 605, 605, 616, 620, 634, 655, 655, 664, 677, 677, 709, 710], "ζ = 1/4*": [50, 60, 88, 105, 114, 127, 132, 137, 143, 144, 150, 160, 163, 168, 242, 246, 252, 265, 266, 292, 310, 316, 324, 334, 337, 350, 350, 356, 407, 416, 477, 484, 486, 492, 516, 517, 529, 534, 544, 550, 570, 581, 598, 608, 616, 620, 624, 651, 663, 667, 669, 670, 706, 710], "ζ = 1/2": [76, 78, 97, 102, 122, 125, 129, 130, 134, 140, 141, 172, 193, 205, 208, 218, 252, 254, 265, 284, 291, 297, 306, 325, 334, 356, 357, 366, 416, 425, 491, 496, 503, 503, 506, 507, 527, 544, 553, 555, 589, 595, 597, 599, 613, 619, 627, 635, 638, 662, 680, 684, 700, 707]}, "(ζ, ζ, 0)": {"ζ = 0": [0, 0, 0, 70, 70, 120, 134, 134, 136, 149, 155, 155, 178, 183, 255, 255, 283, 283, 297, 310, 310, 322, 334, 334, 335, 335, 346, 346, 383, 416, 464, 464, 485, 485, 523, 524, 524, 524, 532, 532, 581, 581, 605, 605, 616, 620, 634, 655, 655, 664, 677, 677, 709, 710], "ζ = 1/3*": [104, 104, 106, 106, 122, 122, 129, 129, 130, 133, 150, 150, 198, 198, 233, 233, 242, 249, 249, 259, 297, 297, 315, 319, 341, 341, 366, 366, 410, 420, 499, 500, 500, 506, 519, 519, 526, 533, 552, 552, 579, 579, 603, 603, 610, 623, 623, 649, 650, 650, 679, 679, 701, 712], "ζ = 1/2": [76, 78, 97, 102, 122, 125, 129, 130, 134, 140, 141, 172, 193, 205, 208, 218, 252, 254, 265, 284, 291, 297, 306, 325, 334, 356, 357, 366, 416, 425, 491, 496, 503, 503, 506, 507, 527, 544, 553, 555, 589, 595, 597, 599, 613, 619, 627, 635, 638, 662, 680, 684, 700, 707]}, "(0, 0, ζ)": {"ζ = 0": [0, 0, 0, 70, 70, 120, 134, 134, 136, 149, 155, 155, 178, 183, 255, 255, 283, 283, 297, 310, 310, 322, 334, 334, 335, 335, 346, 346, 383, 416, 464, 464, 485, 485, 523, 524, 524, 524, 532, 532, 581, 581, 605, 605, 616, 620, 634, 655, 655, 664, 677, 677, 709, 710], "ζ = 1/4*": [24, 24, 45, 63, 63, 110, 138, 138, 140, 149, 153, 153, 179, 183, 259, 259, 278, 278, 299, 314, 314, 317, 330, 330, 337, 337, 344, 344, 390, 412, 467, 467, 482, 482, 524, 525, 525, 525, 533, 533, 583, 583, 599, 599, 616, 619, 640, 660, 660, 660, 675, 675, 709, 710], "ζ = 1/2": [46, 46, 46, 46, 84, 84, 146, 146, 146, 146, 146, 146, 181, 181, 268, 268, 268, 268, 307, 307, 323, 323, 323, 323, 340, 340, 340, 340, 402, 402, 474, 474, 474, 474, 526, 526, 531, 531, 531, 531, 589, 589, 589, 589, 617, 617, 651, 651, 668, 668, 668, 668, 710, 710]}}, "density_of_states": {"bin_width_cm-1": 40, "percent_of_modes": [0, 3, 6, 13, 4, 3, 7, 6, 9, 2, 4, 1, 10, 8, 6, 8, 8, 4]}, "mean_frequency_cm-1": 387, "mean_frequency_by_element_cm-1": {"Zn": 139, "Ir": 200, "As": 269, "O": 480}, "debye_temperature_of_the_mean_frequency_K": 743, "widest_gap_cm-1": 35, "branch_groups": [{"branches": 28, "range_cm-1": [0, 369], "kinetic_energy_percent": {"O": 41, "Zn": 21, "Ir": 19, "As": 19}}, {"branches": 2, "range_cm-1": [383, 429], "kinetic_energy_percent": {"O": 96}}, {"branches": 24, "range_cm-1": [464, 717], "kinetic_energy_percent": {"O": 95}}], "zero_point_energy_meV_per_atom": 72.0, "vibrational_free_energy_meV_per_atom": {"50 K": 72, "100 K": 71, "200 K": 62, "298 K": 47, "600 K": -33, "1000 K": -195}, "vibrational_entropy_J_per_K_mol_atoms": {"50 K": 1.1, "100 K": 4.3, "200 K": 11.4, "298 K": 17.8, "600 K": 32.5, "1000 K": 44.5}, "isochoric_heat_capacity_J_per_K_mol_atoms": {"50 K": 2.6, "100 K": 6.9, "200 K": 14.0, "298 K": 18.3, "600 K": 22.9, "1000 K": 24.2}, "isochoric_specific_heat_at_298_K_J_per_g_K": 0.384, "mean_on_site_force_constant_N_per_m": {"Zn": 81, "Ir": 708, "As": 414, "O": 241}, "rms_displacement_along_one_axis_at_298_K_Å": {"Zn": 0.084, "Ir": 0.056, "As": 0.065, "O": 0.073}, "rms_displacement_along_one_axis_at_0_K_Å": {"Zn": 0.044, "Ir": 0.026, "As": 0.034, "O": 0.052}, "rms_displacement_by_axis_at_298_K_Å": {"Zn": {"c": 0.087, "perpendicular to c": 0.083}, "Ir": {"c": 0.061, "perpendicular to c": 0.054}, "As": {"c": 0.076, "perpendicular to c": 0.059}, "O": {"c": 0.075, "perpendicular to c": 0.072}}}, "structure": {"cell": {"a": 4.982, "c": 8.78}, "sites": [["Zn", "2b", 0, 0, 0], ["Ir", "2c", "1/3", "2/3", 0.25], ["As", "2d", "2/3", "1/3", 0.25], ["O", "12i", 0.0166, 0.3628, 0.6351]], "relaxed_in": "r²SCAN", "starting_structure": "a calculated one from the Alexandria database"}, "ground_state": {"method": "r²SCAN", "program": "dft", "energy_above_hull_meV_per_atom": 70, "magnetic_order": "antiferromagnetic"}, "notes_on_the_results": {"notes": ["The zone's boundary is listed only where a wave doubles the cell. The softest mode there has 48% of its kinetic energy on Ir, 23% on O, 19% on As and 11% on Zn, and moves the atoms mostly perpendicular to c.", "It's calculated as a metal, without LO–TO splitting, so if the real crystal has a gap, the top of each band of modes may be too low.", "The forces are those of its calculated antiferromagnetic order at 0 K.", "The remaining notes are on the crystal's structure and ground state.", "The Ir ions lie on a symmetry axis and, by a rough count from the net moment, may have their d level partly filled, and no run started from a Jahn–Teller distortion that alternates from ion to ion. So r²SCAN could have missed a gap that needs such a distortion, or an order of the orbitals or charges.", "Spin–orbit coupling takes the ground state's density of states at the Fermi level from 0.09 to 0.12 per eV per atom.", "By the formula's charges, its Ir has four 5d electrons, and in an octahedron spin–orbit coupling usually leaves such an ion with no moment (J = 0). So the real crystal may well have no moments on Ir, and no order of them. In our tests K₂OsBr₆ and Ba₂YIrO₆ kept their moments even with the coupling, though both are really non-magnetic (Warzanowski et al., doi:10.1103/PhysRevB.108.125120, 2023; and Hammerath et al., arXiv:1707.06027, 2017)."]}, "run_times": {"this_property": ["r²SCAN single point, 48 runs (spin-polarised): from 23 s (18 atoms, 384 k-points) to 2.6 min (36 atoms, 192 k-points) on 16 vCPUs, summing to 81 min.", "phonopy, phonon spectrum and thermal properties from given force constants (18 atoms): 3 s on 4 vCPUs (AMD EPYC).", "phonopy, phonon density of states from given force constants (18 atoms): 2 s on 4 vCPUs (AMD EPYC).", "phonopy, phonon dispersion from given force constants (18 atoms): 2 s on 4 vCPUs (AMD EPYC).", "Together these used 22 vCPU-hours."]}}